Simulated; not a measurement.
{"formula": "Ca4AuInPb2", "space_group": "R-3m", "property": "relaxed structure and formation energy", "method": {"name": "r²SCAN", "program": "our DFT code", "known_error": "On alloys and other crystals with few anions or none in our tests, it missed measured formation enthalpies by 0.05 eV per atom and volumes by 1.5% on average. Its competing phases and elements may have used any of our builds. Put on one zero, their energies agreed within 0.13 meV per atom in nine of ten, but about one magnetic run in fifty ended in another state."}, "notes": ["A learned potential took the relaxation's first steps, and DFT finished it. No distortion of lower symmetry was looked for, except any that an order of spins or orbitals brings, so the crystal may be unstable against one.", "The hull is built from a list of measured and predicted phases of these elements, in the same method. Most of those were relaxed by a learned potential and then loosely by DFT, which in a few left the potential's cell as it was.", "In our tests the cohesive energies of 22 transition metals missed by 0.4 eV per atom on average, and a compound carries its elements' errors in proportion.", "Without spin–orbit coupling, which lowers free atoms of Tl, Pb, Bi and Po, the cohesive energy is too high.", "A label such as Ca1 counts that element's sites, in the structure's order.", "The formation energy is relative to fcc Ca, fcc Au, tetragonal In and fcc Pb.", "Our list of phases has no other structure of this formula, so none was compared."], "caution": "Some of these results are doubtful; see the notes after them.", "structure": {"cell": {"a": 5.409, "c": 26.416}, "sites": [["Ca", "6c", 0, 0, 0.1188], ["Ca", "6c", 0, 0, 0.3702], ["Au", "3a", 0, 0, 0], ["In", "3b", 0, 0, 0.5], ["Pb", "6c", 0, 0, 0.2458]], "relaxed_in": "r²SCAN", "before_relaxation": {"source": "a calculated one from the Alexandria database", "space_group": "R-3m", "cell": {"a": 5.443, "c": 26.561}, "sites": [["Ca", "6c", 0, 0, 0.1191], ["Ca", "6c", 0, 0, 0.3705], ["Au", "3a", 0, 0, 0], ["In", "3b", 0, 0, 0.5], ["Pb", "6c", 0, 0, 0.2458]]}}, "values": {"formation_energy_eV_per_atom": -0.697, "energy_above_hull_meV_per_atom": 22, "cohesive_energy_eV_per_atom": 3.17, "band_gap_eV": 0.0, "states_at_fermi_level_per_eV_per_atom": null, "unenhanced_sommerfeld_coefficient_mJ_per_K2_per_mol_of_atoms": null, "density_g_per_cm3": 6.6, "volume_Å3_per_atom": 27.88, "magnetic_order": "none", "formation_energy_with_spin_orbit_eV_per_atom": -0.711, "band_gap_with_spin_orbit_eV": 0.0, "states_at_fermi_level_with_spin_orbit_per_eV_per_atom": null, "dimensions_of_bonding": 3, "is_polar": false, "nearest_neighbours_Å": {"Ca–Au": 3.14, "Ca–Pb": 3.23, "Ca–In": 3.37}, "neighbours": {"Ca1": "1 Au at 3.14 Å, 4 Pb (3 at 3.23 and 1 at 3.35 Å), 3 In at 3.37 Å and 3 Ca at 3.80 Å", "Ca2": "3 Au at 3.27 Å, 4 Pb (1 at 3.29 and 3 at 3.40 Å), 1 In at 3.43 Å and 6 Ca (3 at 3.68 and 3 at 3.80 Å)", "Au": "8 Ca (2 at 3.14 and 6 at 3.27 Å) [cube]", "In": "8 Ca (6 at 3.37 and 2 at 3.43 Å) and 6 Pb at 3.76 Å", "Pb": "8 Ca at 3.23 to 3.40 Å and 3 In at 3.76 Å"}, "shortest_distances_of_other_pairs_Å": {"Au–Pb": 3.89}, "lowest_mixture_of_other_formulas": [{"formula": "Ca2Pb", "space_group": "Pnma", "share_of_atoms": 0.375, "formation_energy_eV_per_atom": -0.717, "structure_is_from": "the Materials Project"}, {"formula": "CaAuIn", "space_group": "Pnma", "share_of_atoms": 0.375, "formation_energy_eV_per_atom": -0.765, "structure_is_from": "the Materials Project"}, {"formula": "CaPb", "space_group": "P4/mmm", "share_of_atoms": 0.25, "formation_energy_eV_per_atom": -0.656, "structure_is_from": "the Materials Project"}], "energy_above_that_mixture_meV_per_atom": 22}, "notes_on_the_results": {"notes": ["The values with spin–orbit coupling rest on a further run, with no atom moved. All the others leave it out. In our tests on six compounds, our DFT code and VASP differed by 0.01 eV per atom on average in the coupling's effect on the formation energy. Its states at the Fermi level have no value with spin–orbit coupling, since the further runs, on their own k-points, don't agree well enough with the ground state.", "No moments survive from a start with parallel spins.", "It has no gap, as the valence and conduction bands overlap, by at least 0.08 eV.", "With spin–orbit coupling any gap is at most 0.02 eV.", "Its bands, in r²SCAN, touch or overlap only slightly, and that functional can close a real gap.", "No value is given for the states at the Fermi level or the Sommerfeld coefficient, since the k-mesh may be too coarse for them."]}, "run_times": {"relaxation_and_ground_state": ["The learned potential PET-MAD, first guess at the structure, which DFT may not use (8 atoms): 9 s on 4 vCPUs (Intel Xeon).", "Our DFT code, r²SCAN single point, 4 runs (8 atoms): from 14 s (196 k-points, light settings) to 36 s (500 k-points) on 4 vCPUs (Intel Xeon), summing to 92 s.", "Our DFT code, r²SCAN relaxation (8 atoms, 196 k-points, 3 steps): 10 s on 16 vCPUs (Intel Xeon).", "Our DFT code, r²SCAN single point with band energies, 2 runs (8 atoms, 242 k-points): 10 s (bands at 98 k-points) and 36 s (bands at 397 k-points) on 16 vCPUs (Intel Xeon).", "Our DFT code, r²SCAN single point with band energies, 2 runs (8 atoms, 242 k-points): 18 s (bands at 26 k-points) and 29 s (bands at 86 k-points) on 4 vCPUs (Intel Xeon).", "Our DFT code, r²SCAN single point with density of states (8 atoms, 108 k-points, 864-point k-mesh for the density of states): 25 s on 4 vCPUs (Intel Xeon).", "Our DFT code, r²SCAN+SOC single point with density of states (8 atoms, 108 k-points, 864-point k-mesh for the density of states): 93 s on 16 vCPUs (Intel Xeon).", "Our DFT code, r²SCAN+SOC single point with band energies (8 atoms, 108 k-points, bands at 11 k-points): 10 s on 16 vCPUs (Intel Xeon).", "Together these used 54 vCPU-minutes."]}}